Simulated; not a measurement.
{"formula": "Ir2CuZn8", "space_group": "Immm", "property": "plasma frequency and Fermi velocity", "method": {"name": "r²SCAN", "program": "The DFT code and BoltzTraP2 26.3.1", "known_error": "In our tests on 28 metals, its plasma frequencies missed the measured ones by 13% in the median and were mostly too high, most of all in the magnets Fe and FeSn, at 1.7 and 2.6 times the measured."}, "notes": ["BoltzTraP2 interpolated the bands from 560 irreducible k-points. The sums over the Fermi surface are at 300 K, without spin–orbit coupling. The plasma frequency is Drude's, unscreened. All electrons are taken to have one mean free path λ, which isn't calculated. Correlations that make electrons heavier are left out."], "structure": {"cell": {"a": 4.149, "b": 7.061, "c": 10.606}, "sites": [["Ir", "4i", 0, 0, 0.2835], ["Cu", "2a", 0, 0, 0], ["Zn", "4h", 0, 0.178, 0.5], ["Zn", "4j", 0.5, 0, 0.1339], ["Zn", "8l", 0, 0.2991, 0.1484]], "relaxed_in": "r²SCAN", "starting_structure": "a calculated one from the Alexandria database"}, "values": {"plasma_frequency_eV": 5.17, "rms_fermi_velocity_1e5_m_per_s": 6.59, "resistivity_times_mean_free_path_1e-16_ohm_m2": 12.8, "lowest_plasma_frequency_eV": 4.18, "highest_plasma_frequency_eV": 6.16, "resistivity_times_mean_free_path_along_best_axis_1e-16_ohm_m2": 9.59, "resistivity_times_mean_free_path_along_worst_axis_1e-16_ohm_m2": 17.9}, "ground_state": {"method": "r²SCAN", "program": "dft", "energy_above_hull_meV_per_atom": 82, "magnetic_order": "none"}, "notes_on_the_results": {"notes": ["The plasma frequency is 6.16 eV along a, 4.97 along b and 4.18 along c, with a root mean square of 5.17. On their own k-mesh, these sums have 0.33 states per eV and atom at the Fermi level.", "The resistivity times λ is 9.59 × 10⁻¹⁶ Ω m² along a, 13.4 along b and 17.9 along c, with a harmonic mean of 12.8."]}, "run_times": {"this_property": ["r²SCAN single point with band energies, 5 runs (11 atoms, 288 k-points): from 8 s (bands at 244 k-points) to 28 s (bands at 560 k-points) on 16 vCPUs, summing to 81 s.", "BoltzTraP2, band interpolation and Boltzmann transport, 3 runs (11 atoms, 6 bands): from 6 s (98 irreducible k-points) to 9 s (244 irreducible k-points) on 4 vCPUs (AMD EPYC), summing to 22 s.", "Together these used 23 vCPU-minutes."]}}